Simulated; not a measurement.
{"formula": "Ti3WRh2", "space_group": "P4/mmm", "property": "Bader charges", "method": {"name": "r²SCAN, with Bader's analysis of the density", "program": "our DFT code", "known_error": "In our tests on over 100 crystals, our DFT code's and VASP's mean charges of an element differed by 0.01 e in the median, and by about 0.3 e at most, in perchlorates, where our DFT code's match a calculation with all the electrons."}, "notes": ["Sites are numbered by element in the order of the structure's list, and are given only where an element's atoms differ by 0.05 e or more.", "A Bader charge is not an oxidation state: in a salt it's usually smaller, and in an alloy it also counts how the atoms share the space.", "Our own script averages the atoms' charges, and gives any maximum of the density on a bond between two like atoms of a non-metal or metalloid to those atoms.", "Electrons between the atoms, as in an electride, count as an atom's unless the density has a maximum there.", "The values leave out spin–orbit coupling."], "structure": {"cell": {"a": 3.12, "c": 9.312}, "sites": [["Ti", "1a", 0, 0, 0], ["Ti", "2g", 0, 0, 0.335], ["W", "1d", 0.5, 0.5, 0.5], ["Rh", "2h", 0.5, 0.5, 0.1588]], "relaxed_in": "r²SCAN", "starting_structure": "a calculated one from the Alexandria database"}, "values": {"mean_charges_e": {"Ti": 1.36, "W": -1.23, "Rh": -1.42}, "charges_of_unlike_sites_e": {"Ti1": 1.49, "Ti2": 1.29}, "mean_basin_volumes_Å3": {"Ti": 9.6, "W": 21.1, "Rh": 20.3}}, "ground_state": {"method": "r²SCAN", "program": "our DFT code", "energy_above_hull_meV_per_atom": 27, "magnetic_order": "none"}, "run_times": {"this_property": ["Our DFT code, r²SCAN single point with Bader charges (6 atoms, 968 k-points): 15 s on 4 vCPUs (AMD EPYC)."]}}